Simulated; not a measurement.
{"formula": "KAgIBr6", "space_group": "P1", "property": "effective masses", "method": {"name": "r²SCAN+rVV10 without spin–orbit coupling or phonons, as the bare bands' conductivity masses, averaged over each edge's carriers at 300 K", "program": "The DFT code and BoltzTraP2 26.3.1", "known_error": "We have no test on magnets, whose masses depend strongly on the functional."}, "notes": ["A carrier's mass is the harmonic mean over directions.", "The distance to the next band is the least at one k-point, among the states within 0.1 eV of the edge.", "Spin–orbit coupling on its heavy atoms can change the masses markedly.", "The moments are held in their order, which a real crystal may have lost at 300 K. Another order, even of nearly the same energy, can halve or double a heavy mass.", "The remaining notes are on the crystal's structure and ground state.", "r²SCAN+rVV10 can choose the wrong magnetic order, or give one to a crystal that really has none."], "caution": "Some of these results are doubtful; see the notes after them.", "values": {"electron_mass_mₑ": 0.57, "electron_masses_by_direction_mₑ": {"along [1−10]": 0.19, "at 24° from [110]": 31, "at 13° from the normal to the ab plane": 38}, "electron_density_of_states_mass_mₑ": 4.3, "effective_density_of_conduction_states_at_300_K_per_cm3": 2.2e+20, "distance_to_the_next_conduction_band_of_its_spin_eV": 1.0, "hole_mass_mₑ": 0.71, "hole_masses_by_direction_mₑ": {"along [1−10]": 0.24, "at 27° from [110]": 19, "at 12° from c": 21}, "hole_density_of_states_mass_mₑ": 3.9, "effective_density_of_valence_states_at_300_K_per_cm3": 1.9e+20, "distance_to_the_next_valence_band_of_its_spin_eV": 0.42}, "structure": {"cell": {"a": 4.287, "b": 6.178, "c": 11.214, "alpha": 81.33, "beta": 86.14, "gamma": 82.12}, "sites": [["K", "1a", 0, 0, 0], ["Ag", "1a", 0.5079, 0.6814, 0.3209], ["I", "1a", 0.3026, 0.4189, 0.6615], ["Br", "1a", 0.0158, 0.5203, 0.8728], ["Br", "1a", 0.1025, 0.796, 0.5081], ["Br", "1a", 0.4427, 0.068, 0.2037], ["Br", "1a", 0.5426, 1.0208, 0.7725], ["Br", "1a", 0.6087, 0.2959, 0.4596], ["Br", "1a", 0.9878, 0.5423, 0.1901]], "relaxed_in": "r²SCAN+rVV10", "starting_structure": "a calculated one from the Alexandria database"}, "ground_state": {"method": "r²SCAN+rVV10", "program": "dft", "energy_above_hull_meV_per_atom": 45, "magnetic_order": "antiferromagnetic"}, "notes_on_the_results": {"notes": ["The gap of these bands, 0.26 eV, is well under HSE06's, 1.03, so a light band's mass is probably too light.", "The magnetic cell is twice as large as the crystal's primitive cell. That folds the bands, so the next band can be the same one, brought from another wavevector.", "A check of the slopes at some points suggests that the interpolation makes the electrons about 8% too heavy.", "A check of the slopes at some points suggests that the interpolation makes the holes about 9% too heavy.", "The remaining notes are on the crystal's structure and ground state.", "The crystal's relaxation moved far from the starting structure.", "In r²SCAN+rVV10, a gap as narrow as this crystal's is often half the real one, or less."]}, "run_times": {"this_property": ["r²SCAN+rVV10 single point with band energies, 7 runs (18 atoms, 168 k-points, spin-polarised): from 2.9 min (bands at 1 k-point) to 5.5 min (bands at 277 k-points) on 16 vCPUs, summing to 29 min.", "BoltzTraP2, band interpolation and Boltzmann transport (18 atoms, 6 bands, 593 irreducible k-points): 30 s on 4 vCPUs (AMD EPYC).", "Together these used 7.9 vCPU-hours."]}}